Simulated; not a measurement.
{"formula": "In5AtBr4", "space_group": "C2/m", "property": "effective masses", "method": {"name": "r²SCAN+rVV10 without spin–orbit coupling or phonons, as the bare bands' conductivity masses, averaged over each edge's carriers at 300 K", "program": "The DFT code and BoltzTraP2 26.3.1", "known_error": "Without spin–orbit coupling, masses in compounds of Tl, Pb, Bi, Po or At can be far off, and in our tests on two lead chalcogenides were about four times the measured ones or more."}, "notes": ["A carrier's mass is the harmonic mean over directions.", "The distance to the next band is the least at one k-point, among the states within 0.1 eV of the edge.", "Spin–orbit coupling on its heavy atoms can change the masses markedly.", "Coordinates of k are in the reciprocal axes of the conventional cell.", "The remaining notes are on the crystal's structure and ground state.", "Nearly all the compounds of At from which the hull is built are copies of like elements' compounds, so a missing competing phase is likelier than usual.", "Spin–orbit coupling, left out unless a result names it, is strong in At. In our r²SCAN tests it raised four astatides' formation energies by 0.2 eV per At atom, lowered KAtF₄'s by as much, and narrowed the astatides' gaps by up to 0.9 eV.", "With spin–orbit coupling a gap in r²SCAN+rVV10 is usually too narrow, so it needn't be nearer the real one than the gap without."], "caution": "The crystal's structure or ground state is in some doubt; see the notes after the results.", "values": {"electron_mass_mₑ": 0.35, "electron_masses_by_direction_mₑ": {"along a": 0.23, "along b": 0.27, "normal to the ab plane": 1.9}, "electron_density_of_states_mass_mₑ": 1.1, "effective_density_of_conduction_states_at_300_K_per_cm3": 2.9e+19, "conduction_bottom_at": "zone-boundary point k = (0.5, 0.5, −0.5)", "distance_to_the_next_conduction_band_eV": 0.64, "hole_mass_mₑ": 0.31, "hole_masses_by_direction_mₑ": {"at 10° from a": 0.18, "along b": 0.25, "at 10° from the normal to the ab plane": 3.2}, "hole_density_of_states_mass_mₑ": 0.48, "effective_density_of_valence_states_at_300_K_per_cm3": 8.3e+18, "valence_top_at": "zone-boundary point k = (0, 0, 0.5)", "distance_to_the_next_valence_band_eV": 0.77}, "structure": {"cell": {"a": 14.386, "b": 4.515, "c": 11.563, "beta": 115.86}, "sites": [["In", "2a", 0, 0, 0], ["In", "4i", 0.2067, 0, 0.8685], ["In", "4i", 0.3538, 0, 0.5683], ["At", "2c", 0, 0, 0.5], ["Br", "4i", 0.2206, 0, 0.2506], ["Br", "4i", 0.465, 0, 0.1754]], "relaxed_in": "r²SCAN+rVV10", "starting_structure": "a guess, made by putting other elements into another crystal's structure, with its cell estimated from like compounds, by learned potentials and a fit to DFT's volumes"}, "ground_state": {"method": "r²SCAN+rVV10", "program": "dft", "energy_above_hull_meV_per_atom": 60, "magnetic_order": "none"}, "notes_on_the_results": {"notes": ["The remaining notes are on the crystal's structure and ground state.", "At its size, the gap in r²SCAN+rVV10 is typically 20 to 40% too narrow, by our tests, and can be under half the real one."]}, "run_times": {"this_property": ["r²SCAN+rVV10 single point with band energies, 6 runs (10 atoms, 30 k-points): from 16 s (bands at 53 k-points) to 40 s (bands at 320 k-points) on 16 vCPUs, summing to 2.8 min.", "BoltzTraP2, band interpolation and Boltzmann transport (10 atoms, 3 bands, 662 irreducible k-points): 25 s on 4 vCPUs (AMD EPYC).", "Together these used 46 vCPU-minutes."]}}